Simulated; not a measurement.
{"material": "monolayer PbI₂ on VTe₂", "family": "contacts to monolayer semiconductors", "design": {"channel": "PbI2", "contact": "VTe2", "face": null}, "system": "monolayer PbI₂ on VTe₂", "channel": "PbI₂", "contact": "VTe₂", "contact_structure": "1T", "contact_face": "(0001)", "method": "One unstrained sheet on a slab of the contact, relaxed in r²SCAN+rVV10 by our DFT code, with 0.1 eV of Gaussian smearing, from a structure that the learned potential PET-MAD had chosen and relaxed. The Fermi level and the electrostatic potential are from r²SCAN+rVV10 single points in our DFT code. The work of separation is from r²SCAN+rVV10 single points on the whole and its two parts, in our DFT code. The free sheet's HSE06 band edges, from our DFT code, with spin–orbit shifts from HSE06 runs with and without the coupling in our DFT code, are placed by the electrostatic potential at the sheet's innermost atoms. The values are the cells' weighted mean. The check against measurements used spin–orbit shifts from r²SCAN+rVV10 in VASP, and wasn't repeated with the shifts that are used here.", "check_against_measurements": {"summary": "Against published spectra of 18 monolayers on clean conductors (such as those of Bruix et al.), hole barriers were 0.20 eV off (root mean square, and 0.64 at worst), and the change from one channel to another 0.13 eV off, while three monolayer transistors' electron barriers (Xing et al. and Liu et al.) were 0.16 to 0.63 eV under the calculated ones. The change from one contact to another is much less sure: in those spectra it was 0.23 eV off, no better than predicting no change (0.20), and in devices, mostly of thicker flakes that were calculated as one sheet, it was 0.34 eV off against 0.42, a gain that rests on one laboratory's series, with only 5 of 14 large calculated changes measured at half their size or more. One more measured contact gave no result, as its relaxation didn't settle. A later comparison, with one spectrum each of MoSSe, WSSe, PtTe₂, phosphorene, arsenene and PbI₂ (such as that of Sakano et al.), was worse: their hole barriers were 0.38 eV off (0.73 for phosphorene), and a change of channel 0.41 eV, against 0.73 for predicting none. Beyond those, only the dichalcogenides of Mo and W, PtSe₂, InSe and GaSe were compared. The other properties, the metallic compounds and most of the other contacts weren't.", "properties": {"electron barrier": {"bar": "missed, with an error of 0.23 eV in a change of contact in spectra, against 0.20 for predicting no change, though it met the bar in devices and, over all the spectra, for a change of channel", "least_change_taken_as_resolved": "0.45 eV"}, "hole barrier": {"bar": "missed, with an error of 0.23 eV in a change of contact in spectra, against 0.20 for predicting no change, though it met the bar in devices and, over all the spectra, for a change of channel", "least_change_taken_as_resolved": "0.45 eV"}}, "failed": {"a barrier's change between two contacts, against spectra": "an error in a change of 0.23 eV, against a bar of 0.40 and 0.20 for predicting no change, though it beat that against devices"}}, "limits": "This is an ideal, clean and static contact to an undoped sheet, unlike a metal that is evaporated straight onto one. The free sheet's edges are moved rigidly, which leaves out the contact's screening of the gap and the mixing of their states. Barriers read from transistors can be far lower. Only pure Fe, Co and Ni have spin, and no charge density wave is looked for, though a contact's free top layer can relax into one. The sheet can shift one thin slab's work function by up to about 0.3 eV.", "definitions": "The electron barrier is the sheet's conduction edge less the Fermi level, and the hole barrier the Fermi level less its valence edge. The spacing is between the two facing planes of atoms. The work of separation parts the two without letting either relax.", "free_sheet": {"structure": "1T", "lattice_A": [4.556, 4.556], "ionisation_energy_eV": 6.732, "electron_affinity_eV": 4.278}, "values": {"electron_barrier_eV": 0.485, "hole_barrier_eV": 1.969, "work_function_of_slab_underside_eV": 4.828, "vacuum_level_change_on_adding_sheet_eV": -0.073, "rigid_work_of_separation_J_per_m2": 0.196, "spacing_between_outer_planes_A": 3.779}, "cells": [{"contact_thickness": "2 layers", "contact_strains": [0.0089, 0.0089], "area_A2": 215.69, "weight": 0.774, "values": {"electron_barrier_eV": 0.522, "hole_barrier_eV": 1.932, "work_function_of_slab_underside_eV": 4.864, "vacuum_level_change_on_adding_sheet_eV": -0.071, "rigid_work_of_separation_J_per_m2": 0.195, "spacing_between_outer_planes_A": 3.779}, "largest_force_eV_per_A": 0.031, "structure_from_learned_potential": {"cell_A": [[0.0, 15.782, 0.0], [-13.667, -7.891, 0.0], [0.0, 0.0, 31.725]], "symbols": ["I", "Pb", "I", "I", "Pb", "I", "I", "Pb", "I", "I", "Pb", "I", "I", "Pb", "I", "I", "Pb", "I", "I", "Pb", "I", "I", "Pb", "I", "I", "Pb", "I", "I", "Pb", "I", "I", "Pb", "I", "I", "Pb", "I", "Te", "Te", "Te", "Te", "Te", "Te", "Te", "Te", "Te", "Te", "Te", "Te", "Te", "Te", "Te", "Te", "Te", "Te", "Te", "V", "V", "V", "V", "V", "V", "V", "V", "V", "V", "V", "V", "V", "V", "V", "V", "V", "V", "V", "Te", "Te", "Te", "Te", "Te", "Te", "Te", "Te", "Te", "Te", "Te", "Te", "Te", "Te", "Te", "Te", "Te", "Te", "Te", "Te", "Te", "Te", "Te", "Te", "Te", "Te", "Te", "Te", "Te", "Te", "Te", "Te", "Te", "Te", "Te", "Te", "Te", "Te", "V", "V", "V", "V", "V", "V", "V", "V", "V", "V", "V", "V", "V", "V", "V", "V", "V", "V", "V", "Te", "Te", "Te", "Te", "Te", "Te", "Te", "Te", "Te", "Te", "Te", "Te", "Te", "Te", "Te", "Te", "Te", "Te", "Te"], "positions_A": [[-24.177, -2.731, 24.718], [-24.17, -0.108, 22.827], [-21.891, -1.395, 20.939], [-19.6, -2.743, 24.701], [-19.603, -0.098, 22.827], [-17.298, -1.406, 20.945], [-21.888, 1.195, 24.713], [-21.89, 3.827, 22.828], [-19.613, 2.522, 20.917], [-24.154, 5.151, 24.717], [-24.176, 7.78, 22.831], [-21.916, 6.445, 20.936], [-17.319, 1.186, 24.72], [-17.329, 3.818, 22.829], [-15.043, 2.514, 20.918], [-19.608, 5.132, 24.714], [-19.617, 7.764, 22.834], [-17.334, 6.424, 20.943], [-21.884, 9.1, 24.708], [-21.901, 11.736, 22.836], [-19.618, 10.41, 20.974], [-12.765, 1.213, 24.725], [-12.783, 3.835, 22.829], [-10.52, 2.527, 20.938], [-15.065, 5.139, 24.721], [-15.045, 7.761, 22.829], [-12.77, 6.452, 20.919], [-17.332, 9.088, 24.7], [-17.315, 11.728, 22.832], [-15.012, 10.382, 20.944], [-12.782, 9.096, 24.714], [-12.761, 11.723, 22.828], [-10.486, 10.403, 20.915], [-15.035, 13.039, 24.711], [-15.036, 15.678, 22.83], [-12.759, 14.349, 20.92], [-12.249, -4.561, 17.213], [-8.621, -4.15, 17.225], [-10.779, -1.237, 17.211], [-12.942, 1.656, 17.225], [-7.168, -0.811, 17.166], [-9.323, 2.072, 17.169], [-11.501, 4.974, 17.211], [-3.601, -0.389, 17.154], [-5.748, 2.492, 17.111], [-7.902, 5.368, 17.159], [-10.074, 8.292, 17.219], [-0.02, 0.014, 17.198], [-2.187, 2.915, 17.142], [-4.331, 5.788, 17.144], [-6.472, 8.694, 17.202], [-0.742, 6.223, 17.195], [-2.888, 9.121, 17.214], [-5.027, 12.053, 17.206], [-1.442, 12.471, 17.222], [-10.549, -3.33, 15.537], [-6.951, -2.916, 15.514], [-9.112, -0.015, 15.491], [-11.272, 2.895, 15.516], [-5.51, 0.405, 15.44], [-7.678, 3.311, 15.443], [-9.834, 6.223, 15.51], [-1.908, 0.829, 15.468], [-4.077, 3.736, 15.424], [-6.243, 6.643, 15.473], [-8.395, 9.548, 15.535], [-11.984, -6.646, 15.528], [-0.477, 4.154, 15.492], [-2.643, 7.062, 15.493], [-4.799, 9.965, 15.524], [-12.711, -0.423, 15.528], [-1.2, 10.379, 15.541], [-3.349, 13.285, 15.506], [-13.421, 5.81, 15.527], [-12.456, -2.486, 13.832], [-8.875, -2.095, 13.828], [-11.042, 0.824, 13.826], [-13.194, 3.734, 13.843], [-7.446, 1.229, 13.774], [-9.616, 4.154, 13.805], [-11.753, 7.062, 13.835], [-3.824, 1.653, 13.76], [-6.006, 4.579, 13.763], [-8.169, 7.487, 13.82], [-10.308, -5.398, 13.846], [-0.218, 2.08, 13.81], [-2.382, 5.001, 13.785], [-4.558, 7.907, 13.812], [-6.718, 10.791, 13.837], [-0.954, 8.318, 13.835], [-3.111, 11.206, 13.838], [-5.27, -1.688, 13.801], [-1.664, 14.521, 13.815], [-12.228, -4.568, 10.378], [-8.632, -4.153, 10.378], [-10.79, -1.246, 10.378], [-12.948, 1.661, 10.378], [-7.193, -0.831, 10.378], [-9.351, 2.076, 10.378], [-11.509, 4.984, 10.378], [-3.597, -0.415, 10.378], [-5.755, 2.492, 10.378], [-7.913, 5.399, 10.378], [-10.071, 8.306, 10.378], [0.0, 0.0, 10.378], [-2.158, 2.907, 10.378], [-4.316, 5.814, 10.378], [-6.474, 8.721, 10.378], [-0.719, 6.23, 10.378], [-2.877, 9.137, 10.378], [-5.035, 12.044, 10.378], [-1.439, 12.459, 10.378], [-10.55, -3.322, 8.694], [-6.954, -2.907, 8.694], [-9.112, 0.0, 8.694], [-11.269, 2.907, 8.694], [-5.515, 0.415, 8.694], [-7.673, 3.322, 8.694], [-9.831, 6.23, 8.694], [-1.918, 0.831, 8.694], [-4.076, 3.738, 8.694], [-6.234, 6.645, 8.694], [-8.392, 9.552, 8.694], [-11.989, -6.645, 8.694], [-0.48, 4.153, 8.694], [-2.638, 7.06, 8.694], [-4.796, 9.967, 8.694], [-12.708, -0.415, 8.694], [-1.199, 10.383, 8.694], [-3.357, 13.29, 8.694], [-13.427, 5.814, 8.694], [-12.468, -2.492, 7.0], [-8.872, -2.076, 7.0], [-11.03, 0.831, 7.0], [-13.188, 3.738, 7.0], [-7.433, 1.246, 7.0], [-9.591, 4.153, 7.0], [-11.749, 7.06, 7.0], [-3.836, 1.661, 7.0], [-5.994, 4.568, 7.0], [-8.152, 7.475, 7.0], [-10.31, -5.399, 7.0], [-0.24, 2.076, 7.0], [-2.398, 4.984, 7.0], [-4.556, 7.891, 7.0], [-6.714, 10.798, 7.0], [-0.959, 8.306, 7.0], [-3.117, 11.213, 7.0], [-5.275, -1.661, 7.0], [-1.678, 14.536, 7.0]]}, "structure_after_dft": {"cell_A": [[0.0, 15.782, 0.0], [-13.667, -7.891, 0.0], [0.0, 0.0, 31.725]], "symbols": ["I", "Pb", "I", "I", "Pb", "I", "I", "Pb", "I", "I", "Pb", "I", "I", "Pb", "I", "I", "Pb", "I", "I", "Pb", "I", "I", "Pb", "I", "I", "Pb", "I", "I", "Pb", "I", "I", "Pb", "I", "I", "Pb", "I", "Te", "Te", "Te", "Te", "Te", "Te", "Te", "Te", "Te", "Te", "Te", "Te", "Te", "Te", "Te", "Te", "Te", "Te", "Te", "V", "V", "V", "V", "V", "V", "V", "V", "V", "V", "V", "V", "V", "V", "V", "V", "V", "V", "V", "Te", "Te", "Te", "Te", "Te", "Te", "Te", "Te", "Te", "Te", "Te", "Te", "Te", "Te", "Te", "Te", "Te", "Te", "Te", "Te", "Te", "Te", "Te", "Te", "Te", "Te", "Te", "Te", "Te", "Te", "Te", "Te", "Te", "Te", "Te", "Te", "Te", "Te", "V", "V", "V", "V", "V", "V", "V", "V", "V", "V", "V", "V", "V", "V", "V", "V", "V", "V", "V", "Te", "Te", "Te", "Te", "Te", "Te", "Te", "Te", "Te", "Te", "Te", "Te", "Te", "Te", "Te", "Te", "Te", "Te", "Te"], "positions_A": [[-24.17, -2.726, 24.726], [-24.168, -0.109, 22.82], [-21.892, -1.4, 20.941], [-19.599, -2.746, 24.702], [-19.601, -0.102, 22.824], [-17.291, -1.403, 20.953], [-21.887, 1.192, 24.71], [-21.892, 3.822, 22.817], [-19.606, 2.519, 20.927], [-24.154, 5.149, 24.714], [-24.174, 7.78, 22.831], [-21.918, 6.445, 20.936], [-17.328, 1.182, 24.731], [-17.331, 3.817, 22.839], [-15.045, 2.514, 20.945], [-19.618, 5.134, 24.715], [-19.619, 7.76, 22.829], [-17.333, 6.419, 20.95], [-21.88, 9.099, 24.708], [-21.902, 11.736, 22.838], [-19.622, 10.411, 20.975], [-12.758, 1.208, 24.743], [-12.783, 3.834, 22.847], [-10.53, 2.534, 20.948], [-15.07, 5.143, 24.738], [-15.047, 7.757, 22.834], [-12.778, 6.445, 20.934], [-17.34, 9.088, 24.7], [-17.314, 11.725, 22.831], [-15.02, 10.382, 20.951], [-12.782, 9.096, 24.713], [-12.759, 11.72, 22.821], [-10.491, 10.402, 20.913], [-15.036, 13.027, 24.716], [-15.035, 15.676, 22.847], [-12.767, 14.36, 20.934], [-12.248, -4.559, 17.189], [-8.618, -4.147, 17.202], [-10.772, -1.237, 17.19], [-12.938, 1.658, 17.206], [-7.161, -0.807, 17.135], [-9.314, 2.073, 17.14], [-11.496, 4.976, 17.191], [-3.6, -0.382, 17.121], [-5.743, 2.492, 17.069], [-7.896, 5.366, 17.127], [-10.07, 8.292, 17.197], [-0.02, 0.019, 17.175], [-2.188, 2.917, 17.107], [-4.331, 5.784, 17.112], [-6.471, 8.692, 17.18], [-0.741, 6.222, 17.172], [-2.886, 9.122, 17.194], [-5.024, 12.058, 17.185], [-1.44, 12.474, 17.201], [-10.546, -3.324, 15.501], [-6.948, -2.912, 15.476], [-9.108, -0.012, 15.451], [-11.269, 2.898, 15.482], [-5.506, 0.411, 15.388], [-7.676, 3.315, 15.394], [-9.833, 6.228, 15.473], [-1.904, 0.838, 15.424], [-4.076, 3.744, 15.372], [-6.244, 6.649, 15.431], [-8.394, 9.554, 15.5], [-11.981, -6.639, 15.492], [-0.475, 4.162, 15.452], [-2.644, 7.069, 15.457], [-4.798, 9.972, 15.492], [-12.708, -0.417, 15.496], [-1.198, 10.385, 15.506], [-3.345, 13.292, 15.469], [-13.418, 5.817, 15.495], [-12.451, -2.484, 13.8], [-8.874, -2.098, 13.792], [-11.042, 0.825, 13.795], [-13.192, 3.735, 13.814], [-7.448, 1.227, 13.733], [-9.62, 4.157, 13.77], [-11.752, 7.064, 13.804], [-3.818, 1.652, 13.717], [-6.007, 4.584, 13.721], [-8.171, 7.492, 13.785], [-10.305, -5.396, 13.812], [-0.211, 2.082, 13.774], [-2.375, 5.007, 13.748], [-4.555, 7.912, 13.779], [-6.716, 10.79, 13.805], [-0.95, 8.32, 13.805], [-3.109, 11.204, 13.808], [-5.267, -1.694, 13.764], [-1.658, 14.519, 13.782], [-12.228, -4.568, 10.412], [-8.632, -4.153, 10.412], [-10.79, -1.246, 10.412], [-12.948, 1.661, 10.412], [-7.193, -0.831, 10.412], [-9.351, 2.076, 10.412], [-11.509, 4.984, 10.412], [-3.597, -0.415, 10.412], [-5.755, 2.492, 10.412], [-7.913, 5.399, 10.412], [-10.071, 8.306, 10.412], [0.0, 0.0, 10.412], [-2.158, 2.907, 10.412], [-4.316, 5.814, 10.412], [-6.474, 8.721, 10.412], [-0.719, 6.23, 10.412], [-2.877, 9.137, 10.412], [-5.035, 12.044, 10.412], [-1.439, 12.459, 10.412], [-10.55, -3.322, 8.731], [-6.954, -2.907, 8.731], [-9.112, 0.0, 8.731], [-11.269, 2.907, 8.731], [-5.515, 0.415, 8.731], [-7.673, 3.322, 8.731], [-9.831, 6.23, 8.731], [-1.918, 0.831, 8.731], [-4.076, 3.738, 8.731], [-6.234, 6.645, 8.731], [-8.392, 9.552, 8.731], [-11.989, -6.645, 8.731], [-0.48, 4.153, 8.731], [-2.638, 7.06, 8.731], [-4.796, 9.967, 8.731], [-12.708, -0.415, 8.731], [-1.199, 10.383, 8.731], [-3.357, 13.29, 8.731], [-13.427, 5.814, 8.731], [-12.468, -2.492, 7.027], [-8.872, -2.076, 7.027], [-11.03, 0.831, 7.027], [-13.188, 3.738, 7.027], [-7.433, 1.246, 7.027], [-9.591, 4.153, 7.027], [-11.749, 7.06, 7.027], [-3.836, 1.661, 7.027], [-5.994, 4.568, 7.027], [-8.152, 7.475, 7.027], [-10.31, -5.399, 7.027], [-0.24, 2.076, 7.027], [-2.398, 4.984, 7.027], [-4.556, 7.891, 7.027], [-6.714, 10.798, 7.027], [-0.959, 8.306, 7.027], [-3.117, 11.213, 7.027], [-5.275, -1.661, 7.027], [-1.678, 14.536, 7.027]]}}, {"contact_thickness": "2 layers", "contact_strains": [-0.0304, -0.0304], "area_A2": 125.82, "weight": 0.226, "values": {"electron_barrier_eV": 0.356, "hole_barrier_eV": 2.098, "work_function_of_slab_underside_eV": 4.705, "vacuum_level_change_on_adding_sheet_eV": -0.079, "rigid_work_of_separation_J_per_m2": 0.199, "spacing_between_outer_planes_A": 3.777}, "largest_force_eV_per_A": 0.018, "structure_from_learned_potential": {"cell_A": [[-2.278, 11.836, 0.0], [-9.111, -7.891, 0.0], [0.0, 0.0, 32.359]], "symbols": ["I", "Pb", "I", "I", "Pb", "I", "I", "Pb", "I", "I", "Pb", "I", "I", "Pb", "I", "I", "Pb", "I", "I", "Pb", "I", "Te", "Te", "Te", "Te", "Te", "Te", "Te", "Te", "Te", "Te", "Te", "Te", "V", "V", "V", "V", "V", "V", "V", "V", "V", "V", "V", "V", "Te", "Te", "Te", "Te", "Te", "Te", "Te", "Te", "Te", "Te", "Te", "Te", "Te", "Te", "Te", "Te", "Te", "Te", "Te", "Te", "Te", "Te", "Te", "Te", "V", "V", "V", "V", "V", "V", "V", "V", "V", "V", "V", "V", "Te", "Te", "Te", "Te", "Te", "Te", "Te", "Te", "Te", "Te", "Te", "Te"], "positions_A": [[-7.978, -4.603, 25.359], [-7.993, -1.979, 23.464], [-5.721, -3.268, 21.56], [-10.278, -0.659, 25.34], [-10.243, 1.971, 23.456], [-7.953, 0.636, 21.558], [-5.718, -0.663, 25.349], [-5.703, 1.974, 23.476], [-3.419, 0.686, 21.56], [-7.978, 3.301, 25.348], [-7.98, 5.933, 23.465], [-5.728, 4.586, 21.557], [-1.134, -0.677, 25.342], [-1.134, 1.966, 23.467], [1.165, 0.664, 21.561], [-3.412, 3.279, 25.348], [-3.435, 5.907, 23.456], [-1.153, 4.568, 21.559], [-5.691, 7.25, 25.342], [-5.71, 9.879, 23.46], [-3.426, 8.548, 21.594], [-0.014, -0.01, 17.751], [-1.13, 5.93, 17.753], [-2.271, 2.62, 17.77], [-3.422, -0.684, 17.747], [-4.54, -3.961, 17.753], [-3.412, 8.544, 17.713], [-4.528, 5.261, 17.748], [-5.691, 1.969, 17.772], [-6.836, -1.32, 17.771], [-7.969, -4.608, 17.781], [-7.966, 4.604, 17.769], [-9.123, 1.328, 17.747], [-1.913, 0.651, 15.999], [-3.011, 6.563, 15.974], [-4.162, 3.269, 16.007], [-5.326, -0.006, 16.006], [-6.451, -3.298, 16.013], [-3.045, -2.649, 15.974], [-6.438, 5.896, 16.0], [-7.58, 2.637, 16.007], [-8.715, -0.648, 15.999], [-9.859, -3.952, 16.013], [-7.592, -6.577, 16.013], [-11.007, 1.984, 15.973], [-3.803, 10.523, 14.232], [-2.643, 4.586, 14.245], [-3.803, 1.306, 14.246], [-4.948, -1.977, 14.246], [-8.348, 6.571, 14.259], [-4.929, 7.218, 14.234], [-6.06, 3.937, 14.247], [-7.21, 0.665, 14.246], [-8.346, -2.634, 14.258], [-0.377, 1.97, 14.258], [-9.48, 3.3, 14.245], [-1.504, 7.894, 14.232], [0.0, 0.0, 10.509], [-1.139, 5.918, 10.509], [-2.278, 2.63, 10.509], [-3.417, -0.658, 10.509], [-4.556, -3.945, 10.509], [-3.417, 8.548, 10.509], [-4.556, 5.26, 10.509], [-5.695, 1.973, 10.509], [-6.834, -1.315, 10.509], [-7.972, -4.603, 10.509], [-7.972, 4.603, 10.509], [-9.112, 1.315, 10.509], [-1.898, 0.658, 8.755], [-3.037, 6.576, 8.755], [-4.176, 3.288, 8.755], [-5.315, 0.0, 8.755], [-6.454, -3.288, 8.755], [-3.037, -2.63, 8.755], [-6.454, 5.918, 8.755], [-7.593, 2.63, 8.755], [-8.732, -0.658, 8.755], [-9.871, -3.945, 8.755], [-7.593, -6.576, 8.755], [-11.01, 1.973, 8.755], [-3.796, 10.521, 7.0], [-2.658, 4.603, 7.0], [-3.796, 1.315, 7.0], [-4.935, -1.973, 7.0], [-8.352, 6.576, 7.0], [-4.935, 7.233, 7.0], [-6.074, 3.945, 7.0], [-7.213, 0.658, 7.0], [-8.352, -2.63, 7.0], [-0.38, 1.973, 7.0], [-9.491, 3.288, 7.0], [-1.519, 7.891, 7.0]]}, "structure_after_dft": {"cell_A": [[-2.278, 11.836, 0.0], [-9.111, -7.891, 0.0], [0.0, 0.0, 32.359]], "symbols": ["I", "Pb", "I", "I", "Pb", "I", "I", "Pb", "I", "I", "Pb", "I", "I", "Pb", "I", "I", "Pb", "I", "I", "Pb", "I", "Te", "Te", "Te", "Te", "Te", "Te", "Te", "Te", "Te", "Te", "Te", "Te", "V", "V", "V", "V", "V", "V", "V", "V", "V", "V", "V", "V", "Te", "Te", "Te", "Te", "Te", "Te", "Te", "Te", "Te", "Te", "Te", "Te", "Te", "Te", "Te", "Te", "Te", "Te", "Te", "Te", "Te", "Te", "Te", "Te", "V", "V", "V", "V", "V", "V", "V", "V", "V", "V", "V", "V", "Te", "Te", "Te", "Te", "Te", "Te", "Te", "Te", "Te", "Te", "Te", "Te"], "positions_A": [[-7.98, -4.604, 25.234], [-7.985, -1.98, 23.339], [-5.726, -3.275, 21.446], [-10.276, -0.654, 25.214], [-10.244, 1.972, 23.332], [-7.959, 0.638, 21.44], [-5.71, -0.659, 25.223], [-5.702, 1.972, 23.333], [-3.419, 0.683, 21.44], [-7.977, 3.293, 25.223], [-7.982, 5.925, 23.339], [-5.727, 4.593, 21.44], [-1.141, -0.677, 25.214], [-1.138, 1.97, 23.339], [1.157, 0.671, 21.446], [-3.42, 3.28, 25.223], [-3.43, 5.905, 23.332], [-1.146, 4.573, 21.446], [-5.689, 7.246, 25.215], [-5.71, 9.874, 23.332], [-3.425, 8.547, 21.472], [-0.04, -0.0, 17.667], [-1.114, 5.95, 17.668], [-2.269, 2.592, 17.694], [-3.458, -0.715, 17.651], [-4.534, -3.984, 17.668], [-3.415, 8.545, 17.584], [-4.485, 5.248, 17.653], [-5.694, 1.971, 17.672], [-6.866, -1.304, 17.695], [-7.969, -4.604, 17.74], [-7.945, 4.626, 17.696], [-9.138, 1.378, 17.652], [-1.983, 0.596, 15.916], [-2.939, 6.552, 15.88], [-4.107, 3.227, 15.924], [-5.399, -0.031, 15.924], [-6.49, -3.314, 15.938], [-3.097, -2.708, 15.88], [-6.358, 5.868, 15.916], [-7.579, 2.719, 15.924], [-8.739, -0.555, 15.916], [-9.822, -3.971, 15.938], [-7.594, -6.525, 15.938], [-11.043, 2.062, 15.88], [-3.837, 10.511, 14.148], [-2.61, 4.566, 14.173], [-3.825, 1.281, 14.168], [-4.984, -1.996, 14.172], [-8.338, 6.572, 14.207], [-4.905, 7.197, 14.15], [-6.031, 3.933, 14.168], [-7.225, 0.699, 14.168], [-8.353, -2.621, 14.207], [-0.385, 1.962, 14.206], [-9.484, 3.343, 14.172], [-1.503, 7.928, 14.15], [0.0, 0.0, 10.649], [-1.139, 5.918, 10.649], [-2.278, 2.63, 10.649], [-3.417, -0.658, 10.649], [-4.556, -3.945, 10.649], [-3.417, 8.548, 10.649], [-4.556, 5.26, 10.649], [-5.695, 1.973, 10.649], [-6.834, -1.315, 10.649], [-7.972, -4.603, 10.649], [-7.972, 4.603, 10.649], [-9.112, 1.315, 10.649], [-1.898, 0.658, 8.911], [-3.037, 6.576, 8.911], [-4.176, 3.288, 8.911], [-5.315, 0.0, 8.911], [-6.454, -3.288, 8.911], [-3.037, -2.63, 8.911], [-6.454, 5.918, 8.911], [-7.593, 2.63, 8.911], [-8.732, -0.658, 8.911], [-9.871, -3.945, 8.911], [-7.593, -6.576, 8.911], [-11.01, 1.973, 8.911], [-3.796, 10.521, 7.156], [-2.658, 4.603, 7.156], [-3.796, 1.315, 7.156], [-4.935, -1.973, 7.156], [-8.352, 6.576, 7.156], [-4.935, 7.233, 7.156], [-6.074, 3.945, 7.156], [-7.213, 0.658, 7.156], [-8.352, -2.63, 7.156], [-0.38, 1.973, 7.156], [-9.491, 3.288, 7.156], [-1.519, 7.891, 7.156]]}}], "notes_on_the_results": {"notes": ["in the first cell, the contact's top layer has distorted, by up to 0.09 Å, as in a charge density wave that fits this cell or by the sheet's pull, while the slab's bottom was held flat, so the barriers and the step in the vacuum level include any change that this makes in the contact", "in the second cell, the contact's top layer has distorted, by up to 0.11 Å, as in a charge density wave that fits this cell or by the sheet's pull, while the slab's bottom was held flat, so the barriers and the step in the vacuum level include any change that this makes in the contact"]}, "run_times": ["starting structure from the learned potential PET-MAD, 2 runs (93 to 150 atoms): 35 to 39 s each on 16 vCPUs (AMD EPYC).", "r²SCAN+rVV10 relaxation in our DFT code (150 atoms): 1,077 s on 60 vCPUs (AMD EPYC).", "r²SCAN+rVV10 single point in our DFT code, 2 runs (93 to 150 atoms): 111 to 302 s each on 60 vCPUs (AMD EPYC).", "r²SCAN+rVV10 single points on the whole and its two parts in our DFT code (150 atoms): 315 s on 60 vCPUs (AMD EPYC).", "r²SCAN+rVV10 relaxation in our DFT code (93 atoms): 1,927 s on 16 vCPUs (AMD EPYC).", "r²SCAN+rVV10 single points on the whole and its two parts in our DFT code (93 atoms): 328 s on 16 vCPUs (AMD EPYC).", "HSE06 run on the free sheet of PbI₂ for its spin–orbit shifts, without the coupling, started from r²SCAN, in our DFT code (3 atoms): 760 s on 16 vCPUs (Intel Xeon).", "HSE06 run on the free sheet of PbI₂ for its spin–orbit shifts, with the coupling, started from r²SCAN, in our DFT code (3 atoms): 3,174 s on 16 vCPUs (Intel Xeon)."]}